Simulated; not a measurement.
{"formula": "Li2Sr2UTe5", "space_group": "C2/m", "property": "refractive index and optical absorption", "method": {"name": "r²SCAN+rVV10 by independent particles, moved to HSE06's gap, without excitons, local fields, phonons or spin–orbit coupling", "program": "dft", "known_error": "We have no test on magnets, and in our tests on 54 other crystals with direct gaps over 1.2 eV, it missed the refractive index measured below the gap by 3% on average."}, "notes": ["Spin–orbit coupling, which is left out, splits a partly filled f shell, and may change the gap and this spectrum markedly.", "The onsets share the error of HSE06's gap. We have no test on such magnets, and in our tests on four magnetic dioxides of actinides HSE06 missed the measured gap by 0.3 eV on average.", "The remaining notes are on the crystal's structure and ground state.", "A partly filled 5f shell has several states in r²SCAN, and a calculation can end in one that is up to 0.1 eV per atom above the lowest, with another gap and another ranking of the magnetic orders.", "The ground state's moments on uranium are the spins alone, without the orbital moments that spin–orbit coupling brings. The real moments on uranium, and their order, may be quite different, or they may vanish.", "The ground state's two gaps alone don't show whether spin–orbit coupling has inverted the bands.", "With spin–orbit coupling a gap in r²SCAN+rVV10 is usually too narrow, unless the bands are inverted, so it needn't be nearer the real one than the gap without.", "r²SCAN+rVV10 can choose the wrong magnetic order, or give one to a crystal that really has none."], "caution": "Some of these results are doubtful; see the notes after them.", "values": {"refractive_index_at_long_wavelengths": 2.58, "electronic_permittivity": 6.68, "refractive_index_at_589_nm": 3.17, "refractive_index_at_589_nm_by_polarisation": {"at 28° from c": 2.8, "along b": 3.08, "at 58° from a": 3.63}, "birefringence_at_long_wavelengths": 0.253, "birefringence_at_589_nm": 0.832, "abbe_number": null, "onset_of_direct_absorption_at_1_per_μm_eV": 1.96, "onset_above_band_gap_eV": 0.43, "onset_of_direct_absorption_at_10_per_μm_eV": 2.16, "direct_absorption_at_589_nm_per_μm": 5.6, "efficiency_of_an_ideal_solar_cell_0.5_μm_thick_by_direct_absorption_percent": 18.5}, "structure": {"cell": {"a": 14.839, "b": 4.48, "c": 10.984, "beta": 120.46}, "sites": [["Li", "4i", 0.4129, 0, 0.6633], ["Sr", "4i", 0.1648, 0, 0.7296], ["U", "2a", 0, 0, 0], ["Te", "2d", 0, 0.5, 0.5], ["Te", "4i", 0.1775, 0, 0.3008], ["Te", "4i", 0.3876, 0, 0.0696]], "relaxed_in": "r²SCAN+rVV10", "starting_structure": "a calculated one, made by putting other elements into a structure from the Materials Project or the Crystallography Open Database and relaxing it with the learned potential PET-OMat"}, "ground_state": {"method": "r²SCAN+rVV10", "program": "dft", "energy_above_hull_meV_per_atom": 39, "magnetic_order": "antiferromagnetic"}, "notes_on_the_results": {"notes": ["Every transition is moved up by 1.00 eV, which makes the least direct gap 1.73 eV, as in HSE06. The band gap in HSE06 is 1.53 eV, and without phonons nothing is absorbed between the two.", "The transition across r²SCAN+rVV10's least direct gap is forbidden or nearly so: its Kane energy 2|p|²/m is under 0.01 eV. The first transition at that point whose mean Kane energy is 1 eV or more lies 0.60 eV higher.", "Some polarisation reaches 1 per μm at 1.94 eV, and at 2.12 eV all of them do, a spread of 0.18 eV. The first polarisation lies along b and the last at 18° from c, 90° apart.", "Up to 9 eV, the mean ε₂, smoothed by 0.1 eV, has peaks of 3.3 at 2.5 eV and 9.5 at 6.5 eV.", "Light of 589 nm lies above the direct gap, so the index there is the real part of a complex one, which we haven't tested and which can change fast with the wavelength. The mean index doesn't rise from 656 nm to 486, where it is 2.98 and 2.80, so it has no Abbe number.", "Sunlight (AM1.5G) offers 28.1 mA/cm² above the band gap of 1.53 eV, of which a film 500 nm thick on a mirror, with no reflection at its front, absorbs 16.6 by direct transitions. With only the radiative loss of a perfect absorber with that gap, a film's efficiency would be 18.5%. That is as uncertain as the absorption near the edge.", "The shift exceeds the gap that it corrects, so the strength of the absorption near the edge is uncertain. Where that absorption is strong, the index is uncertain too, even at long wavelengths. In a magnet one shift for all transitions is crude, and those within an ion's own shell, which colour many such crystals, are missing. With uranium, spin–orbit coupling could lower the edge by anything from almost nothing to about 1.2 eV, and no value from this spectrum is corrected for that. If p, d or f levels of uranium and Te form a band edge, spin–orbit coupling mixes them, which can brighten a weak or forbidden transition, though not one that parity forbids, and can shrink the spread between polarisations. r²SCAN+rVV10 misplaces the f levels of uranium, so the transitions from or to them are unreliable.", "The remaining notes are on the crystal's structure and ground state.", "In r²SCAN+rVV10, a gap as narrow as this crystal's is often half the real one, or less."]}, "run_times": {"this_property": ["HSE06 single point with band energies, with its SCF unconverged (20 atoms, 15 k-points, bands at 8 k-points, spin-polarised): 1.8 min on 16 vCPUs (Intel Xeon).", "HSE06 single point with band energies (20 atoms, 15 k-points, bands at 8 k-points, spin-polarised): 42 min on 16 vCPUs (Intel Xeon).", "HSE06 single point with band energies (20 atoms, 15 k-points, bands at 8 k-points, spin-polarised): 10 min on 32 vCPUs (Intel Xeon).", "PBEsol+U single point, 2 runs (20 atoms, 12 k-points, spin-polarised): 21 to 80 s each on 4 vCPUs (AMD EPYC).", "PBEsol+U search for the lowest filling of the orbitals (20 atoms, 12 k-points, spin-polarised, light settings): 1.8 min on 4 vCPUs (AMD EPYC).", "r²SCAN+rVV10 single point with independent-particle optics, 2 runs (20 atoms, 80 k-points, spin-polarised): 3.2 min (1 k-point for the optics, 77 empty bands) and 34 min (153 empty bands, k·p interpolation between the k-points) on 16 vCPUs.", "Together these used 27 vCPU-hours."]}}